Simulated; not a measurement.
{"formula": "Ca3Pd2Au9", "space_group": "Immm", "property": "plasma frequency and Fermi velocity", "method": {"name": "r²SCAN", "program": "The DFT code and BoltzTraP2 26.3.1", "known_error": "In our tests on 28 metals, its plasma frequencies missed the measured ones by 13% in the median and were mostly too high, most of all in the magnets Fe and FeSn, at 1.7 and 2.6 times the measured."}, "notes": ["BoltzTraP2 interpolated the bands from 2392 irreducible k-points. The sums over the Fermi surface are at 300 K, without spin–orbit coupling. The plasma frequency is Drude's, unscreened. All electrons are taken to have one mean free path λ, which isn't calculated. Correlations that make electrons heavier are left out."], "values": {"plasma_frequency_eV": 4.13, "rms_fermi_velocity_1e5_m_per_s": 6.28, "resistivity_times_mean_free_path_1e-16_ohm_m2": 19.7, "lowest_plasma_frequency_eV": 3.71, "highest_plasma_frequency_eV": 4.42, "resistivity_times_mean_free_path_along_best_axis_1e-16_ohm_m2": 16.4, "resistivity_times_mean_free_path_along_worst_axis_1e-16_ohm_m2": 27.3}, "structure": {"cell": {"a": 4.502, "b": 10.178, "c": 12.473}, "sites": [["Ca", "2a", 0, 0, 0], ["Ca", "4i", 0, 0, 0.3023], ["Pd", "4h", 0, 0.1658, 0.5], ["Au", "2d", 0.5, 0, 0.5], ["Au", "8l", 0, 0.2756, 0.1238], ["Au", "8l", 0, 0.3689, 0.3405]], "relaxed_in": "r²SCAN", "starting_structure": "a calculated one from the Alexandria database"}, "ground_state": {"method": "r²SCAN", "program": "dft", "energy_above_hull_meV_per_atom": 26, "magnetic_order": "none"}, "notes_on_the_results": {"notes": ["The plasma frequency is 4.42 eV along a, 4.22 along b and 3.71 along c, with a root mean square of 4.13. On their own k-mesh, these sums have 0.34 states per eV and atom at the Fermi level.", "The resistivity times λ is 16.4 × 10⁻¹⁶ Ω m² along a, 18.2 along b and 27.3 along c, with a harmonic mean of 19.7."]}, "run_times": {"this_property": ["r²SCAN single point with band energies, 12 runs (14 atoms, 160 k-points): from 9 s (bands at 54 k-points) to 76 s (bands at 797 k-points) on 16 vCPUs, summing to 10 min.", "BoltzTraP2, band interpolation and Boltzmann transport, 5 runs (14 atoms, 7 bands): from 5 s (54 irreducible k-points) to 31 s (2,392 irreducible k-points) on 4 vCPUs (AMD EPYC), summing to 59 s.", "Together these used 2.9 vCPU-hours."]}}